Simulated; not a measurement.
{"formula": "Sr4Zn3Ge", "space_group": "Pmm2", "property": "relaxed structure and formation energy", "method": {"name": "r²SCAN", "program": "dft", "known_error": "On alloys and other crystals with few anions or none in our tests, it missed measured formation enthalpies by 0.05 eV per atom and volumes by 1.5% on average. Its competing phases and elements may have used any of our builds. Put on one zero, their energies agreed within 0.13 meV per atom in nine of ten, but about one magnetic run in fifty ended in another state."}, "notes": ["A learned potential took the relaxation's first steps, and DFT finished it. No distortion of lower symmetry was looked for, except any that an order of spins or orbitals brings, so the crystal may be unstable against one.", "The hull is built from a list of measured and predicted phases of these elements, in the same method. Most of those were relaxed by a learned potential and then loosely by DFT, which in a few left the potential's cell as it was.", "The states at the Fermi level are averaged over about 0.1 eV.", "A label such as Sr1 counts that element's sites, in the structure's order.", "The formation energy is relative to fcc Sr (ferromagnetic in r²SCAN, unlike the real metal; the moments lower that metal by about 8 meV per Sr atom), hcp Zn and diamond Ge.", "Our list of phases has no other structure of this formula, so none was compared."], "structure": {"cell": {"a": 4.448, "b": 4.677, "c": 11.867}, "sites": [["Sr", "1a", 0, 0, 0], ["Sr", "1b", 0, 0.5, 0.4951], ["Sr", "1c", 0.5, 0, 0.2702], ["Sr", "1d", 0.5, 0.5, 0.7896], ["Zn", "1a", 0, 0, 0.6954], ["Zn", "1b", 0, 0.5, 0.1929], ["Zn", "1c", 0.5, 0, 0.591], ["Ge", "1d", 0.5, 0.5, 0.0696]], "relaxed_in": "r²SCAN", "before_relaxation": {"source": "a calculated one from the Alexandria database", "space_group": "Pmm2", "cell": {"a": 4.513, "b": 4.673, "c": 11.851}, "sites": [["Sr", "1a", 0, 0, 0], ["Sr", "1b", 0, 0.5, 0.4955], ["Sr", "1c", 0.5, 0, 0.2737], ["Sr", "1d", 0.5, 0.5, 0.7898], ["Zn", "1a", 0, 0, 0.6977], ["Zn", "1b", 0, 0.5, 0.1951], ["Zn", "1c", 0.5, 0, 0.5865], ["Ge", "1d", 0.5, 0.5, 0.0709]]}}, "values": {"formation_energy_eV_per_atom": -0.338, "energy_above_hull_meV_per_atom": 48, "cohesive_energy_eV_per_atom": 2.27, "band_gap_eV": 0.0, "states_at_fermi_level_per_eV_per_atom": 0.63, "unenhanced_sommerfeld_coefficient_mJ_per_K2_per_mol_of_atoms": 1.49, "density_g_per_cm3": 4.17, "volume_Å3_per_atom": 30.86, "magnetic_order": "none", "dimensions_of_bonding": 3, "is_polar": true, "nearest_neighbours_Å": {"Zn–Zn": 2.55, "Zn–Ge": 2.66, "Sr–Zn": 3.27, "Sr–Ge": 3.32}, "neighbours": {"Sr1": "3 Zn (2 at 3.27 and 1 at 3.61 Å), 4 Ge at 3.33 Å and 6 Sr (2 at 3.90 and 4 at 4.08 Å)", "Sr2": "7 Zn (2 at 3.33, 4 at 3.42 and 1 at 3.59 Å) and 6 Sr (2 at 4.14 and 4 at 4.19 Å)", "Sr3": "2 Ge at 3.34 Å, 5 Zn (4 at 3.35 and 1 at 3.81 Å) and 6 Sr (2 at 3.90 and 4 at 4.19 Å)", "Sr4": "6 Zn (2 at 3.32 and 4 at 3.42 Å), 1 Ge at 3.32 Å and 6 Sr (4 at 4.08 and 2 at 4.14 Å)", "Zn1 and Zn3": "2 Zn at 2.55 Å (122° apart) and 7 Sr at 3.32 to 3.81 Å", "Zn2": "2 Ge at 2.66 Å (113° apart) and 7 Sr (2 at 3.27, 4 at 3.35 and 1 at 3.59 Å)", "Ge": "2 Zn at 2.66 Å (113° apart) and 7 Sr (1 at 3.32, 4 at 3.33 and 2 at 3.34 Å)"}, "lowest_mixture_of_other_formulas": [{"formula": "Sr2Ge", "space_group": "Pnma", "share_of_atoms": 0.375, "formation_energy_eV_per_atom": -0.649, "structure_is_from": "the Materials Project"}, {"formula": "SrZn2", "space_group": "Imma", "share_of_atoms": 0.375, "formation_energy_eV_per_atom": -0.246, "structure_is_from": "the Materials Project"}, {"formula": "SrZn", "space_group": "Pnma", "share_of_atoms": 0.25, "formation_energy_eV_per_atom": -0.201, "structure_is_from": "the Materials Project"}], "energy_above_that_mixture_meV_per_atom": 48}, "notes_on_the_results": {"notes": ["The relaxed crystal is itself among the listed phases, one from Alexandria.", "No lower state came from starting with parallel spins."]}, "run_times": {"relaxation_and_ground_state": ["The learned potential PET-MAD, first guess at the structure, which DFT may not use (8 atoms): 12 s on 4 vCPUs (Intel Xeon).", "r²SCAN single point, 5 runs (8 atoms): from 13 s (128 k-points, light settings) to 81 s (128 k-points, spin-polarised, light settings) on 4 vCPUs (Intel Xeon), summing to 4.1 min.", "r²SCAN relaxation (8 atoms, 168 k-points, 5 steps): 17 s on 16 vCPUs (Intel Xeon).", "r²SCAN single point with band energies (8 atoms, 196 k-points, bands at 158 k-points): 25 s on 16 vCPUs (Intel Xeon).", "Together these used 28 vCPU-minutes."]}}